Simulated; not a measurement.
{"formula": "NiSi", "space_group": "Pnma", "property": "the elastic constants, and the bulk, shear and Young's moduli", "method": {"name": "small strains, starting from the crystal as relaxed in r²SCAN+rVV10", "program": "our DFT code", "run_in": "r²SCAN+rVV10", "as_run": ["Our DFT code strained the relaxed crystal, in r²SCAN+rVV10."], "in_general": "The cell is strained slightly along each independent direction, its atoms are relaxed, and the elastic constants are read from the stresses, in the ground state's own method and magnetic order. The moduli are Hill's means for a dense polycrystal at 0 K. They say how a perfect crystal gives at first, and nothing of when it yields or breaks. Our DFT code, VASP or ABINIT gives the forces and stresses, and our own scripts fit the constants to them. Outside our DFT code they also relax the atoms, and they correct VASP's stress for its cutoff."}, "notes": ["Our DFT code strained the relaxed crystal, in r²SCAN+rVV10."], "caution": "Some of these results are doubtful; see the notes after them.", "structure": {"cell": {"a": 5.094, "b": 3.349, "c": 5.541}, "sites": [["Ni", "4c", 0.0082, 0.25, 0.1882], ["Si", "4c", 0.1784, 0.25, 0.5845]], "relaxed_in": "r²SCAN+rVV10", "starting_structure": "a measured one from the Crystallography Open Database"}, "values": {"bulk_modulus_in_GPa": 185, "shear_modulus_in_GPa": 93, "Young's_modulus_in_GPa": 240}, "notes_on_the_results": {"notes": ["Elastic constants in GPa (atoms relaxed under strains of about 2%, x along a and y in the plane of a and b): C₁₁ = 304, C₁₂ = 180, C₁₃ = 98.7, C₂₂ = 250, C₂₃ = 159, C₃₃ = 255, C₄₄ = 123, C₅₅ = 146, C₆₆ = 145.", "A polycrystal, by Hill's mean: bulk modulus 185 GPa, shear modulus 93.3 GPa, Young's modulus 240 GPa, Poisson's ratio 0.28. The crystal is so anisotropic that the mean is only a rough guide, since Reuss's and Voigt's bounds put the shear modulus between 79.0 and 108 GPa."]}, "run_times": {"this_calculation": ["Our DFT code, r²SCAN+rVV10 relaxation in a fixed cell for the elastic constants, 6 runs (8 atoms, 3,120 k-points): from 79 s (4 steps) to 2.0 min (5 steps) on 16 vCPUs (AMD EPYC), summing to 9.4 min."]}}